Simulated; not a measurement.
{"formula": "Zr3Co8Ni", "space_group": "R3m", "property": "orbital make-up of the electronic states", "method": {"name": "r²SCAN, with Löwdin's projections of the states", "program": "our DFT code", "known_error": "In our tests on 61 crystals, our DFT code and VASP agreed within 0.05 eV on a centre and 1 point on a share nine times in ten, but another choice of orbitals often changes a share by 10 to 60% of itself, and typically moves a centre by 0.1 eV, or by 0.3 for an early metal's d and 0.7 for a metal's p."}, "notes": ["Our DFT code projects the states on free atoms' orbitals, made orthogonal by Löwdin's method, and our own script averages over energy, so counts and shares are approximate.", "A shell's centre is the mean energy of the middle 80% of its filled states, over all its element's atoms, and its marks are the means around their 10% and 90% points. Its count includes its share of the bonds, so a formally empty shell has one too.", "Energies are from the Fermi level, and states are counted down to −12 eV, or −17 for Zr 4d. A shell may have gaps between its marks, so its centre is a mean and needn't be a level. Weight in a distant band can pull a mark far out, and the centre too.", "Densities of states are of both spins, and are converged to about 5%, except beside narrow peaks and in dips. Those at the Fermi level are averaged over about 0.1 eV, so beside a steep edge they take in its tail.", "The rest of the states lies in shells that aren't named, such as most elements' outer s, or in no orbital, as between the atoms. Most metals' empty p shells aren't projected on, so their neighbours' counts and shares take in part of that weight.", "The remaining notes are on the crystal's structure and ground state.", "r²SCAN puts the magnetic metals Cr, Fe and Co too low in energy beside many of their compounds, so one that has been made can seem unstable, most of all where that element is among its competing phases.", "r²SCAN can give a metal moments that are too large, or that the real one lacks, and can choose the wrong order."], "values": {"filled_shells": {"Zr 4d": {"electrons_per_atom": 3.2, "centre_eV": -2.71, "lower_mark_eV": -4.9, "upper_mark_eV": -0.6}, "Co 3d": {"electrons_per_atom": 7.8, "centre_eV": -2.66, "lower_mark_eV": -4.4, "upper_mark_eV": -0.9}, "Ni 3d": {"electrons_per_atom": 8.8, "centre_eV": -1.74, "lower_mark_eV": -3.2, "upper_mark_eV": -0.7}}, "states_at_the_fermi_level_per_eV_per_atom": 0.9, "mean_states_per_eV_per_atom_in_ranges_from_the_fermi_level": {"−1.5 to 0 eV": 1.01, "−0.3 to 0 eV": 0.94, "0 to 0.3 eV": 1.12, "0 to 1.5 eV": 1.07}, "shares_at_the_fermi_level_percent": {"Co 3d": 63, "Zr 4d": 18, "Ni 3d": 8, "the rest": 10}, "states_at_the_fermi_level_per_eV_per_atom_of_its_element": {"Zr 4d": 0.66, "Co 3d": 0.86, "Ni 3d": 0.9}}, "structure": {"cell": {"a": 4.84, "c": 23.574}, "sites": [["Zr", "3a", 0, 0, 0], ["Zr", "3a", 0, 0, 0.1304], ["Zr", "3a", 0, 0, 0.5176], ["Co", "3a", 0, 0, 0.3197], ["Co", "3a", 0, 0, 0.8185], ["Co", "9b", 0.1673, 0.8327, 0.4011], ["Co", "9b", 0.1692, 0.8308, 0.9036], ["Ni", "3a", 0, 0, 0.6362]], "relaxed_in": "r²SCAN", "starting_structure": "a calculated one from the Alexandria database"}, "ground_state": {"method": "r²SCAN", "program": "our DFT code", "energy_above_hull_meV_per_atom": 67, "magnetic_order": "ferromagnetic"}, "notes_on_the_results": {"notes": ["Within 1.5 eV of the Fermi level the density of states, per eV and atom and averaged over about 0.1 eV, is highest (1.68) at the lower end of that range. Within 1.5 eV of the Fermi level it is lowest (0.75) at −0.70 eV."]}, "run_times": {"this_property": ["Our DFT code, r²SCAN single point with density of states (12 atoms, 9×9×9 k-mesh, 16×16×16 k-mesh for the density of states, spin-polarised): 8.5 min on 16 vCPUs (Intel Xeon)."]}}